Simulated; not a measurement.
{"formula": "PbTe", "space_group": "Fm-3m", "property": "point defect", "of": {"defect": "interstitial Pb"}, "method": {"name": "DD-RSH-CAM supercell at one k-point, with the atoms held where r²SCAN+rVV10 left them after a search in PBEsol, and corrected for its size", "program": "VASP 6.6.1, with our DFT code for the band gap and the permittivities, our DFT code for the step to the valence-band top, and pydefect 0.10.1 for the correction", "known_error": "This sort of defect wasn't checked systematically, but donors' levels deeper than 0.1 eV were 0.4 eV from measured ones on average, and anion vacancies' 0.2 eV. Any check of this hybrid's levels against measurement, here or in the notes, used r²SCAN's step from the supercell's highest filled level to the valence-band top. None was repeated with the hybrid's own step, which is used here. That step is calculated in our DFT code, and is taken to be the same in VASP."}, "notes": ["Charges from +4 to 0 were calculated, in a supercell of 54 atoms whose images lie 13.8 Å apart. There, at one mean-value k-point, away from Γ, VASP relaxed nine defect structures with PBEsol, and then, with r²SCAN+rVV10, the best at each charge that the defect held. A relaxation stops, often at its first step in the second functional, once it is predicted to gain under 4 meV more in the first or 8 meV in the second, and that gain is counted. One that runs out of steps may have up to 50 meV left. The size correction (after Kumagai and Oba) uses a static permittivity of over 200.", "Only the nearest neighbours are listed, so longer bonds may be left out.", "The remaining notes are on the crystal's structure and ground state.", "The ground state's two gaps alone don't show whether spin–orbit coupling has inverted the bands.", "Without spin–orbit coupling, the gap in r²SCAN+rVV10 of a compound of Pb, Bi or Po can be far wider than the real one, as it is in PbTe and Bi₂Te₃.", "With spin–orbit coupling a gap in r²SCAN+rVV10 is usually too narrow, unless the bands are inverted, so it needn't be nearer the real one than the gap without."], "caution": "Some of these results are doubtful; see the notes after them.", "structure": {"cell": {"a": 6.491}, "sites": [["Pb", "4a", 0, 0, 0], ["Te", "4b", 0.5, 0.5, 0.5]], "relaxed_in": "r²SCAN+rVV10", "starting_structure": "a calculated one from the Materials Project"}, "values": {"host_band_gap_eV": 0.93, "stable_charges": [2, 0], "further_charges_may_be_stable": true, "transition_levels": [{"charges": "+2/0", "above_valence_band_eV": 0.85, "below_conduction_band_eV": 0.08}]}, "ground_state": {"method": "r²SCAN+rVV10", "program": "our DFT code", "energy_above_hull_meV_per_atom": 0, "magnetic_order": "none"}, "notes_on_the_results": {"notes": ["VASP then ran DD-RSH-CAM on five of the defect's structures and on the perfect cell, with the atoms held. Those are the states that were stable in r²SCAN or might become so, and the hybrid hasn't tested any other charge. The valence-band top is the perfect cell's highest level, moved by DD-RSH-CAM's own step from its k-point to the true top, and the gap of 0.9 eV is DD-RSH-CAM's by our DFT code. These values leave out spin–orbit coupling, which narrows the ground state's gap by 0.93 eV. The step from the perfect cell's highest filled level to the valence-band top is 0.34 eV, by two DD-RSH-CAM runs in our DFT code on r²SCAN+rVV10's structures: the perfect supercell at its one k-point, and the crystal's own cell on a k-mesh. Having only one k-point shifts that level, usually downwards through the exact exchange, and counting the step from it cancels that error. DD-RSH-CAM's share of exact exchange falls from 100% at short range to 4% at long range, which is the inverse of the crystal's electronic permittivity, and is half way between at 0.4 Å.", "As the Fermi level rises through the gap, the defect's charge goes from +2 to 0. (+2/0) lies 0.85 eV above the valence-band top and 0.08 eV below the conduction-band bottom. It takes more than one electron at once, but there the charge +1 lies 0.07 eV higher, so near that a negative U isn't shown. No negative state was found to be stable in the gap.", "Counting from the valence-band top, the study from r²SCAN+rVV10's energies, in HSE06's gap of 1.1 eV, has (+2/0) at 0.99 eV. That puts (+2/0) 0.16 eV below HSE06's conduction-band bottom.", "At a charge of +2, it has 4 Te at 3.05 to 3.11 Å and 4 Pb at 3.23 to 3.28 Å. At a charge of 0, it has 3 Te at 2.99 to 3.08 Å and 4 Pb at 3.00 to 3.44 Å, and one Pb atom has moved 1.2 Å away from it.", "No run was made at a negative charge, since the search stops where PBEsol shows no level of the defect's own for more electrons, so such a state isn't ruled out. Not every starting structure settled in the search for a distortion that traps an electron at a charge of +4, so a lower state at a charge of +3 may have been missed.", "The remaining notes are on the crystal's structure and ground state.", "The crystal's relaxation moved far from the starting structure.", "The crystal's relaxation began in space group Pnma with 8 atoms in the primitive cell, and ended within 0.03 Å of the higher symmetry of space group Fm-3m."]}, "run_times": {"this_property": ["Our DFT code, r²SCAN DFPT permittivity and Born charges with their ground state (2 atoms, 7×7×7 k-mesh, 11×11×11 k-mesh for the density and further k-points of its own for the field's response): 34 s on 4 vCPUs (AMD EPYC).", "Our DFT code, RPA@r²SCAN dielectric matrix at one q-point with its ground state (2 atoms, 2×2×2 k-mesh, 614 empty bands, 150 eV screening cutoff): 3 s on 4 vCPUs (AMD EPYC).", "Our DFT code, DD-RSH-CAM single point (2 atoms, 6×6×6 k-mesh): 8 s on 16 vCPUs (AMD EPYC).", "Our DFT code, DD-RSH-CAM's screened stand-in single point with band energies (2 atoms, 6×6×6 k-mesh, bands at 1 k-point): 15 s on 16 vCPUs (AMD EPYC).", "Our DFT code, r²SCAN single point, 2 runs (2 atoms): 3 s (8×8×8 k-mesh) and 6 s (5×5×5 k-mesh) on 4 vCPUs (Intel Xeon).", "Our DFT code, r²SCAN single point with band energies, 3 runs (2 atoms): from 3 s (5×5×5 k-mesh, bands at 47 k-points) to 6 s (5×5×5 k-mesh, bands at 13 k-points) on 4 vCPUs, summing to 13 s.", "Our DFT code, HSE06 single point with band energies (2 atoms, 6×6×6 k-mesh, bands at 1 k-point): 8 s on 16 vCPUs (AMD EPYC).", "Our DFT code, r²SCAN DFPT Γ-point phonons, permittivity and Born charges with their ground state (2 atoms, 7×7×7 k-mesh, 11×11×11 k-mesh for the density and further k-points of its own for the field's response): 46 s on 4 vCPUs (AMD EPYC).", "Our DFT code, r²SCAN DFPT Γ-point phonons with their ground state (2 atoms, 11×11×11 k-mesh): 12 s on 4 vCPUs (AMD EPYC).", "pydefect, finite-size charge corrections, 16 runs: 2 to 3 s each on 4 vCPUs (AMD EPYC), summing to 43 s.", "Our DFT code, DD-RSH-CAM single point of the perfect supercell for the step to the valence-band top (54 atoms, 1 k-point): 24 s on 16 vCPUs (Intel Xeon).", "Our DFT code, DD-RSH-CAM single point with band edges for the step to the valence-band top (2 atoms, 392 k-points): 7 s on 16 vCPUs (Intel Xeon).", "Its runs, timed or not, include those on the perfect crystal, and the semilocal search for the defect's structures."]}}